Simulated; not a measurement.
{"step": "Mo(CH2CHCH2)2* + O* → Mo(CH2CHCH2)* + CH2CH(CH2)O*", "face": "Mo(110)", "about": "Part of a network of reactions for the thermal atomic layer deposition of Mo on itself. The slab was cut from the crystal at rev-vdW-DF2's lattice (a = 3.149 Å), and is 6.7 Å thick, with its lowest 50% of atoms held. In rev-vdW-DF2's tests of this slab with Cl, CO and an adatom, a finer k-mesh than the energies' moved an energy of adsorption by up to 0.03 eV (1.5%), a wider cell (where the site was the same) by 0.02 eV (0.8%), and more held layers by 0.02 eV (0.9%), where the percentages are of those energies' mean size. ", "method": "Plane-wave PAW DFT in our DFT code. rev-vdW-DF2 made the structures and vibrations, from starts that learned potentials proposed, and r²SCAN+rVV10, optB88-vdW and RPBE are single points on those structures. optB88-vdW is close kin to rev-vdW-DF2, so their agreement shows little, and RPBE has no dispersion, so it binds large fragments too weakly. A star marks what is adsorbed. Each fragment is alone in its cell on a clean face, where a film that grows is crowded and rough. Energies are electronic, with no zero-point energy unless they say so. The slab is Mo64, with its lowest 32 atoms held, in a cell of 1.12 nm² by 22.5 Å, with a dipole correction. Its k-mesh is 2×2 shifted for structures and 3×3 for energies, which are extrapolated from a Gaussian smearing of 0.2 eV. Each energy had a search for lower electronic states. rev-vdW-DF2's also tested for a magnet, and the other methods have spin only where it found one. Wavenumbers are with the slab held still, so by the reduced mass the stretch of a bond to one of its atoms is too low, by up to about half where that atom is much the lighter. Reactants and products are each at their lowest found, and apart, from runs that aren't among those timed here. Atoms count as bonded within 1.22 times the sum of their covalent radii plus 0.1 Å, and hollows of different stacking aren't told apart.", "search": "The learned potential PET-MAD began 64 scans, and refined the lowest. Another learned potential climbed from 32 copies of the lowest tops. DFT tried 1 of the lowest paths, and a lower one may exist. Moves between sites and conformers are taken to be faster than the step. One calculator jumped between all these structures, which is the likely cause of any warning on its trajectory's energy.", "known_errors": ["Against 15 barriers of small molecules on Ru, Rh, Ir and NiAl, derived from measurements (three are those of functionals that match molecular beams, one of them RPBE), the mean absolute error was 0.41 eV (46% of the mean size) in rev-vdW-DF2, 0.50 (55%) in r²SCAN+rVV10, 0.35 (39%) in optB88-vdW and 0.16 (18%) in RPBE. On average rev-vdW-DF2 put the 7 from the gas 0.56 eV (77%) too low, the 5 splittings on the surface 0.29 eV (31%) too low and the 3 recombinations 0.28 eV (22%) too high. In rev-vdW-DF2, 29 differences between them of over 0.2 eV (0.87 on average) were 58% off, and 86% had the right sign. So rev-vdW-DF2 missed our pass mark (0.2 eV and 25%, with differences under 50% off and 85% right in sign). RPBE met it. Trends between faces are barely tested. No measured case had a halogen, a precursor or a large ligand, or was on Mo or a silicide.", "In all 26 whole reactions that were checked against tabulated enthalpies (of metal halides, carbonyls and RuO₄), all four methods put the way from the gaseous precursor to the film too far uphill, by a mean 1.6 to 1.9 eV a molecule (47% to 57% of the mean size). Their spread doesn't show this error, and how it's shared among the steps is unknown.", "A random 162 steps were searched again on PET-MAD alone, about three times as hard and from another seed. In rev-vdW-DF2 its top was over 0.1 eV lower (about 14% of a typical barrier) in 24, and that much higher in 11. Only 10 of the lower ones were converged saddles that lead to the products, and those were at most 0.5 eV lower.", "As a test of the program alone, VASP made r²SCAN+rVV10 single points on the same structures for 1099 steps of smaller fragments without spin. Its barriers differed from our DFT code's by a mean 0.004 eV (0.6% of their mean size), and by at most 0.03."], "outcome": "On the lowest proposed path DFT couldn't converge this step's saddle, so the barrier is only an estimate, which may be too high or too low. The top is no stationary point: DFT relaxed it with its reacting coordinates held where PET-MAD's path was highest, and with springs on any other bond within the adsorbate that was about to part. ", "reaction_energy_eV": {"rev-vdW-DF2": 2.23, "r²SCAN+rVV10": 2.34, "optB88-vdW": 2.16, "RPBE": 2.13, "range": "0.21 eV, 9% of their mean size (0.18 eV without RPBE)", "signs": "agree"}, "in_rev-vdW-DF2": {"apart": {"Mo(CH2CHCH2)2*": "Mo to 4 Mo; C to 2 Mo (×4); C to 1 Mo (×2)", "O*": "O to 3 Mo", "Mo(CH2CHCH2)*": "Mo to 4 Mo; C to 3 Mo; H to 1 Mo; C to 1 Mo; C to 2 Mo", "CH2CH(CH2)O*": "C to 2 Mo (×2); C to 1 Mo; O to 3 Mo"}, "at_the_top": {"bonds_to_the_slab_Å": {"Mo1–Mo(s)": [2.39, 2.4, 2.76, 2.93], "C2–Mo(s)": [2.34, 2.35, 2.49], "H3–Mo(s)": [2.11], "C5–Mo(s)": [2.14], "C7–Mo(s)": [2.33, 2.46], "C10–Mo(s)": [2.3, 2.5], "C13–Mo(s)": [2.53], "C15–Mo(s)": [2.33, 2.49], "O18–Mo(s)": [2.1, 2.13]}, "own_bonds_Å": {"C2–H3": 1.15, "Mo1–C5": 2.5, "C2–C5": 1.49, "C5–C7": 1.48, "C10–C13": 1.52, "C13–C15": 1.53, "C13–O18": 1.61}, "bader_charge_e": -2.46, "bader_charges_e": {"Mo1": 0.04, "C2": -0.42, "C5": -0.26, "C7": -0.34, "C10": -0.37, "C13": 0.28, "C15": -0.38, "O18": -1.0}, "work_function_eV": {"clean": 4.84, "with_it": 3.75}, "d_band_centre_of_the_bonded_atoms_when_clean_eV": -0.21, "largest_move_of_a_slab_atom_Å": 0.23, "structure_Å": "Mo1 0.00 0.00 1.86; C2 -3.37 0.46 1.80; H3 -4.33 1.02 2.08; H4 -3.45 -0.59 2.19; C5 -2.17 1.16 2.34; H6 -1.66 0.72 3.24; C7 -2.13 2.62 2.11; H8 -3.12 3.12 2.27; H9 -1.31 3.13 2.63; C10 3.07 -1.83 1.97; H11 4.16 -1.56 2.15; H12 2.55 -1.15 2.68; C13 2.92 -3.27 2.44; H14 3.23 -3.45 3.49; C15 1.57 -3.90 2.10; H16 0.76 -3.22 2.42; H17 1.47 -4.87 2.61; O18 3.98 -4.17 1.63; Mo(s) -0.81 -1.33 0.05; Mo(s) -1.83 1.28 0.23; Mo(s) 1.92 -1.28 0.06; Mo(s) 0.95 1.25 0.05; Mo(s) -3.57 -1.29 0.05; Mo(s) -4.62 1.28 0.00; Mo(s) -2.80 3.78 0.05; Mo(s) 4.54 -1.31 0.03; Mo(s) 2.65 -3.95 0.02; Mo(s) 0.08 -3.88 0.11; Mo(s) 5.45 -3.90 0.11"}}, "run_times": ["a search for a fragment's poses with the learned potential PET-MAD (81 atoms): 335 s on 16 vCPUs (Intel Xeon).", "a search for a step's saddles with the learned potential PET-MAD (82 atoms): 1,813 s on 16 vCPUs (AMD EPYC).", "rev-vdW-DF2 search for a saddle and its ends in our DFT code, with the learned potential PET-MAD choosing the steps, 2 runs (82 atoms): 1,044 to 3,562 s each on 16 vCPUs (AMD EPYC).", "rev-vdW-DF2 relaxation of a slab in our DFT code (64 atoms): 29 s on 16 vCPUs (AMD EPYC).", "rev-vdW-DF2 single point on a slab in our DFT code, with a search for lower electronic states, 3 runs (64 to 82 atoms): 19 to 399 s each on 16 vCPUs (AMD EPYC).", "r²SCAN+rVV10 single point on a slab in our DFT code, with a search for lower electronic states, 2 runs (64 to 82 atoms): 123 to 213 s each on 16 vCPUs (AMD EPYC).", "optB88-vdW single point on a slab in our DFT code, with a search for lower electronic states, 2 runs (64 to 82 atoms): 37 to 82 s each on 16 vCPUs (AMD EPYC).", "RPBE single point on a slab in our DFT code, with a search for lower electronic states, 2 runs (64 to 82 atoms): 32 to 52 s each on 16 vCPUs (AMD EPYC).", "searches for saddles and their ends with a learned potential, and not DFT (82 atoms): 25 s on one shared H100.", "rev-vdW-DF2 force constants of an adsorbate by finite differences in our DFT code, 3 runs (82 atoms): 666 to 873 s each on 16 vCPUs (AMD EPYC)."]}